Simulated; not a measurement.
{"formula": "Fe2Rh6B", "space_group": "Fm-3m", "property": "electric field gradients and quadrupole couplings", "method": {"name": "r²SCAN", "program": "dft", "known_error": "In our tests on 74 crystals, none a known magnet or with a U, 83 quadrupole couplings lay typically 10% from the measured ones, but small ones can be far off, and in four salts with nearly degenerate d orbitals Fe's Mössbauer splittings were mostly 1.6 to 3 times too large."}, "notes": ["The gradients are for atoms at rest. Vzz is the tensor's principal value of largest size.", "The gradients are those of the magnetic state, whose order, uneven filling of the orbitals or slight distortion can give a site a gradient or an asymmetry that the structure's symmetry forbids. Where it makes a site's atoms differ, the largest is given.", "The remaining notes are on the crystal's structure and ground state.", "r²SCAN puts the magnetic metals Cr, Fe and Co too low in energy beside many of their compounds, so one that has been made can seem unstable, most of all where that element is among its competing phases.", "r²SCAN can give a metal moments that are too large, or that the real one lacks, and can choose the wrong order."], "structure": {"cell": {"a": 7.784}, "sites": [["Fe", "8c", 0.25, 0.25, 0.25], ["Rh", "24e", 0.2586, 0, 0], ["B", "4a", 0, 0, 0]], "relaxed_in": "r²SCAN", "starting_structure": "a calculated one from the Alexandria database"}, "values": {"sites": {"Fe": {"Vzz_1e21_V_per_m2": 0.0}, "Rh": {"Vzz_1e21_V_per_m2": -1.79, "asymmetry": 0.0, "Vzz_axis": "along ⟨100⟩ (towards a neighbouring B)"}, "B": {"Vzz_1e21_V_per_m2": 0.0}}}, "ground_state": {"method": "r²SCAN", "program": "dft", "energy_above_hull_meV_per_atom": 30, "magnetic_order": "ferromagnetic"}, "notes_on_the_results": {"notes": ["Among the atoms of Rh, Vzz lies along 3 different directions.", "By Löwdin's projections, Rh's d orbitals hold 8.28 electrons, and dxy + dx²−y² − (dxz + dyz)/2 − dz² is +0.20, with z along the axis of Vzz. These counts move charge from anions to cations, so they compare only between sites with like neighbours, and to about 0.03 electron. A positive imbalance makes Vzz more positive, but uneven p orbitals, which aren't counted, often outweigh it."]}, "run_times": {"this_property": ["r²SCAN single point with electric field gradients (9 atoms, 15×15×15 k-mesh, spin-polarised): 30 s on 16 vCPUs (AMD EPYC).", "r²SCAN single point with electric field gradients (9 atoms, 12×12×12 k-mesh, spin-polarised): 63 s on 4 vCPUs (AMD EPYC).", "r²SCAN single point (9 atoms, 9×9×9 k-mesh, spin-polarised): 32 s on 4 vCPUs (AMD EPYC).", "Together these used 14 vCPU-minutes."]}}